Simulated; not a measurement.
{"formula": "Ag2V2O7", "space_group": "C2/m", "property": "a calculation that gave no result", "of": {"calculation": "a fit to the energies of spin orders", "settings": {"transition": "Néel"}}, "method": {"name": "a fit to the energies of spin orders, for the crystal as relaxed in r²SCAN", "program": "The DFT code for the ground state"}, "notes": ["The remaining notes are on the crystal's structure and ground state.", "r²SCAN can choose the wrong magnetic order, or give one to a crystal that really has none."], "caution": "The crystal's structure or ground state is in some doubt; see the notes after the results.", "structure": {"cell": {"a": 6.946, "b": 8.706, "c": 5.022, "beta": 96.55}, "sites": [["Ag", "4g", 0, 0.3104, 0], ["V", "4i", 0.2383, 0, 0.4144], ["O", "2c", 0, 0, 0.5], ["O", "4i", 0.3824, 0, 0.7078], ["O", "8j", 0.2338, 0.3353, 0.766]], "relaxed_in": "r²SCAN", "starting_structure": "a calculated one from the Alexandria database"}, "ground_state": {"method": "r²SCAN", "program": "dft", "energy_above_hull_meV_per_atom": 89, "magnetic_order": "antiferromagnetic"}, "notes_on_the_results": {"notes": ["The calculation in r²SCAN gave no ordering temperature. The couplings were to be fitted to the energies of collinear orders. 16 runs were made, in cells of up to 22 atoms, of which 10 are left out, for moments that changed their sizes or directions. The k-meshes have 60 to 144 points. That leaves too few to fix the couplings, so there are no values. Spins that turn over or change size with their order don't follow a Heisenberg model.", "The remaining notes are on the crystal's structure and ground state.", "Another structure of this formula, one built by analogy with a form of Cu₂V₂O₇, in space group C2/c, lies 36 meV per atom below the crystal.", "Without a U, the gap in r²SCAN of a compound with moments on an open d shell can be several times too narrow."]}, "run_times": {"this_calculation": ["r²SCAN single point, 3 runs (11 atoms, 144 k-points, spin-polarised): 24 to 32 s each on 4 vCPUs (AMD EPYC), summing to 81 s.", "r²SCAN single point, 24 runs (22 atoms, spin-polarised): from 11 s (72 k-points) to 64 s (60 k-points) on 16 vCPUs (AMD EPYC), summing to 9.0 min.", "Together these used 2.5 vCPU-hours."]}}